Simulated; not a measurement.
{"formula": "Ba6SbP2I3", "space_group": "C2/m", "property": "orbital make-up of the electronic states", "method": {"name": "r²SCAN+rVV10, with Löwdin's projections of the states", "program": "our DFT code", "known_error": "In our tests on 61 crystals, our DFT code and VASP agreed within 0.05 eV on a centre and 1 point on a share nine times in ten, but another choice of orbitals often changes a share by 10 to 60% of itself, and typically moves a centre by 0.1 eV, or by 0.3 for an early metal's d and 0.7 for a metal's p."}, "notes": ["Our DFT code projects the states on free atoms' orbitals, made orthogonal by Löwdin's method, and our own script averages over energy, so counts and shares are approximate.", "A shell's centre is the mean energy of the middle 80% of its filled states, over all its element's atoms, and its marks are the means around their 10% and 90% points. Its count includes its share of the bonds, so a formally empty shell has one too.", "Energies are from the valence-band top, and states are counted down to −17 eV. A shell may have gaps between its marks, so its centre is a mean and needn't be a level. Weight in a distant band can pull a mark far out, and the centre too.", "The shares of the highest filled and the lowest empty state are means over any states that are degenerate with them. Those within 0.3 eV can differ, since a flatter band nearby can outweigh that state.", "The rest of the states lies in shells that aren't named, such as most elements' outer s, or in no orbital, as between the atoms. Most metals' empty p shells aren't projected on, so their neighbours' counts and shares take in part of that weight.", "The empty d shell of Ba is projected on for the shares, and not for the counts.", "The d shell of Ba is wide enough to take in part of the neighbours' states, so its weight in the filled states can be too high.", "These states are calculated without spin–orbit coupling, which would split Ba 5p, I 5p and Sb 5p.", "The remaining notes are on the crystal's structure and ground state.", "The gap in r²SCAN+rVV10 is typically 20 to 30% too narrow, by our tests."], "structure": {"cell": {"a": 8.37, "b": 14.497, "c": 8.704, "beta": 108.75}, "sites": [["Ba", "4i", 0.2815, 0, 0.7947], ["Ba", "8j", 0.2441, 0.1752, 0.2064], ["Sb", "2a", 0, 0, 0], ["P", "4g", 0, 0.333, 0], ["I", "2d", 0, 0.5, 0.5], ["I", "4h", 0, 0.1624, 0.5]], "relaxed_in": "r²SCAN+rVV10", "starting_structure": "a calculated one from the Alexandria database"}, "values": {"filled_shells": {"Ba 5p": {"electrons_per_atom": 6.0, "centre_eV": -12.95, "lower_mark_eV": -13.3, "upper_mark_eV": -12.7}, "Sb 5s": {"electrons_per_atom": 1.8, "centre_eV": -7.08, "lower_mark_eV": -7.7, "upper_mark_eV": -7.1}, "Sb 5p": {"electrons_per_atom": 5.0, "centre_eV": -0.23, "lower_mark_eV": -1.0, "upper_mark_eV": 0.0}, "P 3p": {"electrons_per_atom": 5.0, "centre_eV": -0.46, "lower_mark_eV": -0.9, "upper_mark_eV": -0.1}, "I 5p": {"electrons_per_atom": 5.7, "centre_eV": -3.56, "lower_mark_eV": -3.9, "upper_mark_eV": -3.2}}, "shares_within_0.3_eV_of_the_valence_band_top_percent": {"Sb 5p": 36, "P 3p": 33, "Ba 5d": 26, "I 5p": 1, "the rest": 4}, "shares_within_0.3_eV_of_the_conduction_band_bottom_percent": {"Ba 5d": 93, "P 3p": 1, "I 5p": 1, "the rest": 5}, "shares_of_the_highest_filled_state_percent": {"Sb 5p": 47, "Ba 5d": 27, "P 3p": 20, "I 5p": 2, "the rest": 3}, "shares_of_the_lowest_empty_state_percent": {"Ba 5d": 96, "the rest": 4}}, "ground_state": {"method": "r²SCAN+rVV10", "program": "our DFT code", "energy_above_hull_meV_per_atom": 6, "magnetic_order": "none"}, "notes_on_the_results": {"notes": ["The highest energy at which Ba 5p holds most of the states is −12.55 eV, and the next band begins 4.70 eV above that."]}, "run_times": {"this_property": ["Our DFT code, r²SCAN+rVV10 single point with density of states, 2 runs (12 atoms, 48 k-points, 448-point k-mesh for the density of states): 65 to 75 s each on 16 vCPUs (Intel Xeon).", "Of these, the runs added for the analysis of the shells (methods run: r²SCAN+rVV10) used 17 vCPU-minutes.", "Of these, the runs added for the analysis of the band edges (methods run: r²SCAN+rVV10) used 20 vCPU-minutes.", "A calculation may also rest on runs that weren't added for it."]}}